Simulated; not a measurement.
{"formula": "Ba2SiTe2S2", "space_group": "P2_1/m", "property": "infrared spectrum", "method": {"name": "r²SCAN+rVV10, from the harmonic vibrations at Γ and the Born charges, with the response to a field in r²SCAN", "program": "dft", "known_error": "In our tests of r²SCAN on 200 measured infrared and Raman lines of 41 crystals, half of the frequencies were within 1.6% and nine in ten within 7%, soft ones worst, but no intensity was compared with a measurement."}, "notes": ["By symmetry, the optical modes are 13Ag + 8Bg, seen in Raman spectra alone; and 7Au + 11Bu, seen in infrared spectra alone.", "Only a few kinds of bond are examined in naming a mode's motion, so it may also stretch others.", "The lines are at their harmonic, transverse frequencies. Stability away from Γ wasn't calculated. Intensities are areas, averaged over directions and for a mole of the formula as it's written. A relative one has the largest as 100, and is null where symmetry forbids the line. Brackets give the direction of the field that is absorbed. Only the main shares of the kinetic energy are given.", "The values leave out spin–orbit coupling.", "The remaining notes are on the crystal's structure and ground state.", "The gap in r²SCAN+rVV10 is typically 20 to 30% too narrow, by our tests.", "With spin–orbit coupling a gap in r²SCAN+rVV10 is usually too narrow, so it needn't be nearer the real one than the gap without."], "values": {"infrared_active_lines": 18, "strongest_line_cm-1": 381, "its_intensity_km_per_mol": 457, "total_intensity_km_per_mol": 1880, "highest_polar_longitudinal_frequency_cm-1": 527, "lines": [{"frequency_cm-1": 42, "symmetry": "Ag", "relative_intensity": null, "raman_active": true, "kinetic_energy": "Ba 46%, Te 45%"}, {"frequency_cm-1": 50, "symmetry": "Au (∥ b)", "relative_intensity": 0, "raman_active": false, "kinetic_energy": "Te 57%, Ba 42%"}, {"frequency_cm-1": 55, "symmetry": "Bg", "relative_intensity": null, "raman_active": true, "kinetic_energy": "Te 71%, Ba 28%"}, {"frequency_cm-1": 62, "symmetry": "Bu (⊥ b)", "relative_intensity": 2, "raman_active": false, "kinetic_energy": "Ba 74%, Te 24%"}, {"frequency_cm-1": 63, "symmetry": "Bg", "relative_intensity": null, "raman_active": true, "kinetic_energy": "Te 61%, Ba 34%"}, {"frequency_cm-1": 66, "symmetry": "Ag", "relative_intensity": null, "raman_active": true, "kinetic_energy": "Te 62%, Ba 33%"}, {"frequency_cm-1": 67, "symmetry": "Ag", "relative_intensity": null, "raman_active": true, "kinetic_energy": "Ba 48%, Te 41%"}, {"frequency_cm-1": 68, "symmetry": "Bu (⊥ b)", "relative_intensity": 3, "raman_active": false, "kinetic_energy": "Te 75%, Ba 22%", "motion": "turns SiTe₂S₂ groups"}, {"frequency_cm-1": 71, "symmetry": "Au (∥ b)", "relative_intensity": 15, "raman_active": false, "kinetic_energy": "Te 53%, Ba 38%"}, {"frequency_cm-1": 78, "symmetry": "Ag", "relative_intensity": null, "raman_active": true, "kinetic_energy": "Ba 89%"}, {"frequency_cm-1": 80, "symmetry": "Bg", "relative_intensity": null, "raman_active": true, "kinetic_energy": "Ba 59%, Te 35%"}, {"frequency_cm-1": 81, "symmetry": "Au (∥ b)", "relative_intensity": 0, "raman_active": false, "kinetic_energy": "Ba 59%, Te 40%"}, {"frequency_cm-1": 86, "symmetry": "Ag", "relative_intensity": null, "raman_active": true, "kinetic_energy": "Te 66%, Ba 27%"}, {"frequency_cm-1": 90, "symmetry": "Ag", "relative_intensity": null, "raman_active": true, "kinetic_energy": "Ba 60%, Te 34%"}, {"frequency_cm-1": 90, "symmetry": "Bu (⊥ b)", "relative_intensity": 22, "raman_active": false, "kinetic_energy": "Ba 56%, Te 43%"}, {"frequency_cm-1": 94, "symmetry": "Bg", "relative_intensity": null, "raman_active": true, "kinetic_energy": "Ba 71%, Te 28%"}, {"frequency_cm-1": 96, "symmetry": "Ag", "relative_intensity": null, "raman_active": true, "kinetic_energy": "Ba 51%, Te 43%"}, {"frequency_cm-1": 99, "symmetry": "Bu (⊥ b)", "relative_intensity": 20, "raman_active": false, "kinetic_energy": "Ba 48%, Te 47%"}, {"frequency_cm-1": 109, "symmetry": "Bu (⊥ b)", "relative_intensity": 8, "raman_active": false, "kinetic_energy": "Te 50%, Ba 32%", "motion": "bends SiTe₂S₂ groups"}, {"frequency_cm-1": 109, "symmetry": "Ag", "relative_intensity": null, "raman_active": true, "kinetic_energy": "Te 48%, Ba 38%"}, {"frequency_cm-1": 112, "symmetry": "Bu (⊥ b)", "relative_intensity": 10, "raman_active": false, "kinetic_energy": "Ba 71%, Te 25%"}, {"frequency_cm-1": 129, "symmetry": "Bg", "relative_intensity": null, "raman_active": true, "kinetic_energy": "S 70%, Si 25%", "motion": "turns SiTe₂S₂ groups"}, {"frequency_cm-1": 135, "symmetry": "Au (∥ b)", "relative_intensity": 24, "raman_active": false, "kinetic_energy": "S 60%, Si 23%"}, {"frequency_cm-1": 175, "symmetry": "Au (∥ b)", "relative_intensity": 11, "raman_active": false, "kinetic_energy": "S 83%", "motion": "bends SiTe₂S₂ groups"}, {"frequency_cm-1": 176, "symmetry": "Bg", "relative_intensity": null, "raman_active": true, "kinetic_energy": "S 86%", "motion": "bends SiTe₂S₂ groups"}, {"frequency_cm-1": 184, "symmetry": "Au (∥ b)", "relative_intensity": 0, "raman_active": false, "kinetic_energy": "S 98%", "motion": "bends SiTe₂S₂ groups"}, {"frequency_cm-1": 189, "symmetry": "Bg", "relative_intensity": null, "raman_active": true, "kinetic_energy": "S 94%", "motion": "bends SiTe₂S₂ groups"}, {"frequency_cm-1": 196, "symmetry": "Ag", "relative_intensity": null, "raman_active": true, "kinetic_energy": "S 63%, Te 28%"}, {"frequency_cm-1": 203, "symmetry": "Bu (⊥ b)", "relative_intensity": 10, "raman_active": false, "kinetic_energy": "S 66%, Te 26%", "motion": "bends SiTe₂S₂ groups"}, {"frequency_cm-1": 206, "symmetry": "Bu (⊥ b)", "relative_intensity": 28, "raman_active": false, "kinetic_energy": "S 78%, Te 15%", "motion": "bends SiTe₂S₂ groups"}, {"frequency_cm-1": 217, "symmetry": "Ag", "relative_intensity": null, "raman_active": true, "kinetic_energy": "S 84%", "motion": "bends SiTe₂S₂ groups"}, {"frequency_cm-1": 286, "symmetry": "Ag", "relative_intensity": null, "raman_active": true, "kinetic_energy": "S 67%, Si 26%"}, {"frequency_cm-1": 287, "symmetry": "Bu (⊥ b)", "relative_intensity": 17, "raman_active": false, "kinetic_energy": "S 70%, Si 25%"}, {"frequency_cm-1": 377, "symmetry": "Ag", "relative_intensity": null, "raman_active": true, "kinetic_energy": "Si 89%", "motion": "stretches Si–Te antisymmetrically"}, {"frequency_cm-1": 381, "symmetry": "Bu (⊥ b)", "relative_intensity": 100, "raman_active": false, "kinetic_energy": "Si 90%", "motion": "stretches Si–Te antisymmetrically"}, {"frequency_cm-1": 484, "symmetry": "Ag", "relative_intensity": null, "raman_active": true, "kinetic_energy": "Si 55%, S 44%", "motion": "stretches Si–S symmetrically"}, {"frequency_cm-1": 488, "symmetry": "Bu (⊥ b)", "relative_intensity": 61, "raman_active": false, "kinetic_energy": "Si 54%, S 45%", "motion": "stretches Si–S symmetrically"}, {"frequency_cm-1": 511, "symmetry": "Bg", "relative_intensity": null, "raman_active": true, "kinetic_energy": "Si 60%, S 39%", "motion": "stretches Si–S antisymmetrically"}, {"frequency_cm-1": 511, "symmetry": "Au (∥ b)", "relative_intensity": 79, "raman_active": false, "kinetic_energy": "Si 61%, S 39%", "motion": "stretches Si–S antisymmetrically"}]}, "structure": {"cell": {"a": 7.223, "b": 6.99, "c": 9.173, "beta": 108.55}, "sites": [["Ba", "2e", 0.2069, 0.25, 0.0474], ["Ba", "2e", 0.2251, 0.25, 0.5578], ["Si", "2e", 0.7971, 0.25, 0.2035], ["Te", "2e", 0.6079, 0.25, 0.3906], ["Te", "2e", 0.6268, 0.25, 0.9188], ["S", "4f", 0.0148, 0.5082, 0.7459]], "relaxed_in": "r²SCAN+rVV10", "starting_structure": "a calculated one from the Open Quantum Materials Database"}, "ground_state": {"method": "r²SCAN+rVV10", "program": "dft", "energy_above_hull_meV_per_atom": 0, "magnetic_order": "none"}, "notes_on_the_results": {"notes": ["The Born charges, as means over directions and each element's atoms, are 2.70 for Ba, 2.42 for Si, −1.88 for Te and −2.03 for S. A line's dipole needn't follow from the mean Born charges, since their principal values run from 2.04 to 3.30 for Ba, from 2.04 to 2.99 for Si and from −2.82 to −1.47 for Te."]}, "run_times": {"this_property": ["r²SCAN+rVV10 finite-difference Γ-point phonons with their ground state (14 atoms, 36 k-points): 3.1 min on 16 vCPUs (Intel Xeon).", "r²SCAN DFPT permittivity and Born charges with their ground state (14 atoms, 36 k-points, further k-points of its own for the field's response): 42 s on 16 vCPUs (AMD EPYC).", "Together these used 62 vCPU-minutes."]}}